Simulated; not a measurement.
{"formula": "YPd2Pt3", "space_group": "P6/mmm", "property": "optical response and colour of a metal", "method": {"name": "r²SCAN", "program": "dft", "known_error": "In our tests on 21 metals, its reflectance near 633 nm missed the measured one by 4 percentage points in the median, but by 19 to 28 in copper, TiN and AuAl₂, and in an earlier test by 38 in VN."}, "notes": ["The spectrum is that of independent particles, without local fields or spin–orbit coupling. The free electrons' damping isn't calculated, but taken as 0.1 eV. The transitions between bands are smeared by 0.1 eV, and their lifetimes, which would smooth peaks and dips, are left out.", "A reflectance is a flat surface's at normal incidence, and the colour is that of its mirror reflection in daylight. They and ε are means over polarisations. The film is free-standing and has that mean ε, and the sunlight is AM1.5G. The sphere is far smaller than the wavelength, and a value for a range is a mean over photon energy.", "The lowest plasmon is taken as the first energy at which ε₁ rises through zero with an ε₂ under 2, or under 5 if that zero is sharp. The strongest peak of energy loss can lie far higher. Over 8 eV ε₁ often grazes zero, so the plasmon can be many eV wide, and another zero could have counted. Its energy hasn't been tested against measurement."], "structure": {"cell": {"a": 5.279, "c": 4.447}, "sites": [["Y", "1a", 0, 0, 0], ["Pd", "2c", "1/3", "2/3", 0], ["Pt", "3g", 0.5, 0, 0.5]], "relaxed_in": "r²SCAN", "starting_structure": "a calculated one from the Alexandria database"}, "values": {"unscreened_plasma_energy_of_free_electrons_eV": 5.08, "least_unscreened_plasma_energy_over_polarisations_eV": 4.74, "polarisation_of_plasmon_and_onset": "along c", "lowest_plasmon_eV": 8.46, "interband_onset_eV": null, "reflectance_percent": {"450 nm": 59, "550 nm": 62, "633 nm": 65, "650 nm": 66}, "permittivity_at_633_nm": {"ε1": -9.9, "ε2": 21}, "interband_ε2": {"0.5 eV": 75, "0.75 eV": 40, "1 eV": 42, "1.25 eV": 37, "1.5 eV": 33, "2 eV": 20, "3 eV": 12, "5 eV": 5.9}, "plasmonic_quality_−ε1/ε2_at_633_nm": 0.47, "colour_CIELAB": {"L*": 83, "a*": 0, "b*": 3, "C*": 3}, "sunlight_absorbed_by_an_opaque_piece_percent": 33, "daylight_through_a_10_nm_film_percent": 22, "width_of_hyperbolic_range_eV": 0.0, "absorption_of_a_small_sphere_in_water_um2_per_um3": {"400 to 700 nm": 16, "700 to 1350 nm": 4.1}, "mean_interband_ε2_from_800_to_2500_nm": 41}, "ground_state": {"method": "r²SCAN", "program": "dft", "energy_above_hull_meV_per_atom": 37, "magnetic_order": "none"}, "notes_on_the_results": {"notes": ["The free electrons' plasma energy is 5.08 eV (4.7 across c and 5.7 along c). The plasmon is given for light polarised along c, where the crystal conducts best. That polarisation's ε₁ first rises through zero at 0.99 eV, but with an ε₂ of 38 that is too damped to count as a plasmon. The lowest zero that is sharp, or has little loss, is the plasmon at 8.46 eV.", "Up to 8 eV, the mean ε₂ of the transitions between bands has a local peak of 4.4 at 7.5 eV. For light polarised along c, the ε₂ of the transitions between bands is already over 1 at 0.3 eV, the lowest energy that is looked at, so no onset is given. A clear window, in which it stays under 1 just above the plasmon, is looked for only where the plasmon lies under 5 eV.", "At 633 nm, by axis, ε is −5.9 + 22i across c and −18 + 20i along c. Depending on the polarisation, it reflects 61% across c and 74% along c, a contrast of 13 points.", "The absorption of a small sphere of it in water has no strong, clear peak between 0.5 and 5 eV, but rises to 95 μm² per μm³ by 5 eV. The sphere's plasmon needs ε₁ near −3.5 and a small ε₂.", "From 6.41 eV to 6.91 eV, ε₁ is negative for one polarisation and positive for another, and that is the widest of several such stretches. But to count as hyperbolic it has to be larger in size than ε₂ in both, and no such range is 0.05 eV wide. Within that stretch it comes nearest at 6.52 eV, where ε is −1.1 + 3.8i across c and 0.24 + 3.3i along c."]}, "run_times": {"this_property": ["r²SCAN single point with independent-particle optics (6 atoms, 640 k-points, 115 bands, k·p interpolation between the k-points): 57 s on 4 vCPUs (AMD EPYC)."]}}